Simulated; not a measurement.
{"formula": "Cs2Cu2TiS4", "space_group": "P4_2/mcm", "property": "Bader charges", "method": {"name": "r²SCAN+rVV10, with Bader's analysis of the density", "program": "our DFT code", "known_error": "In our tests on over 100 crystals, our DFT code's and VASP's mean charges of an element differed by 0.01 e in the median, and by about 0.3 e at most, in perchlorates, where our DFT code's match a calculation with all the electrons."}, "notes": ["A Bader charge is not an oxidation state: in a salt it's usually smaller, and in an alloy it also counts how the atoms share the space.", "Our own script averages the atoms' charges, and gives any maximum of the density on a bond between two like atoms of a non-metal or metalloid to those atoms.", "The remaining notes are on the crystal's structure and ground state.", "r²SCAN+rVV10 puts Cu's and Ag's filled d levels too high, so such a compound's gap is typically 0.6 to 1.1 eV too narrow, and can close."], "values": {"mean_charges_e": {"Cs": 0.8, "Cu": 0.47, "Ti": 1.7, "S": -1.06}, "mean_basin_volumes_Å3": {"Cs": 33.3, "Cu": 14.1, "Ti": 9.6, "S": 28.2}}, "structure": {"cell": {"a": 5.616, "c": 13.784}, "sites": [["Cs", "4i", 0.2608, 0.2608, 0], ["Cu", "4e", 0, 0.5, 0.25], ["Ti", "2b", 0, 0, 0.25], ["S", "8o", 0.2388, 0.2388, 0.3408]], "relaxed_in": "r²SCAN+rVV10", "starting_structure": "a calculated one from the Open Quantum Materials Database"}, "ground_state": {"method": "r²SCAN+rVV10", "program": "our DFT code", "energy_above_hull_meV_per_atom": 0, "magnetic_order": "none"}, "run_times": {"this_property": ["Our DFT code, r²SCAN+rVV10 single point with Bader charges (18 atoms, 100 k-points): 24 s on 4 vCPUs (AMD EPYC)."]}}